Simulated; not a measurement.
{"formula": "Sr2MnPt3Sb4", "space_group": "P-4m2", "property": "magnetic moments under pressure", "method": {"name": "r²SCAN, from cells of slightly less and more volume with the shape and atoms relaxed, at 0 K", "program": "dft", "known_error": "In our tests of r²SCAN on three strongly magnetic metals, the net moment's fall with pressure was within 12% of the measured one in two of them, but three times too small in YFe₂, and in 29 crystals whose d ln m/d ln V was 1 or more, another meta-GGA found no magnetic order in half, and typically differed by a factor of two in the rest."}, "notes": ["The values leave out spin–orbit coupling.", "The remaining notes are on the crystal's structure and ground state.", "r²SCAN can give a metal moments that are too large, or that the real one lacks, and can choose the wrong order."], "caution": "Some of these results are doubtful; see the notes after them.", "structure": {"cell": {"a": 4.632, "c": 11.015}, "sites": [["Sr", "2g", 0, 0.5, 0.2485], ["Mn", "1a", 0, 0, 0], ["Pt", "1b", 0.5, 0.5, 0], ["Pt", "2g", 0, 0.5, 0.6237], ["Sb", "1c", 0.5, 0.5, 0.5], ["Sb", "1d", 0, 0, 0.5], ["Sb", "2g", 0, 0.5, 0.866]], "relaxed_in": "r²SCAN", "starting_structure": "a calculated one from the Alexandria database"}, "values": {"log_moment_slope_with_log_volume": 0.32, "hydrostatic_bulk_modulus_GPa": 86.1}, "ground_state": {"method": "r²SCAN", "program": "dft", "energy_above_hull_meV_per_atom": 57, "magnetic_order": "ferromagnetic"}, "notes_on_the_results": {"notes": ["With 2% less and more volume (steps of 0.02 in ln V), and the shape and atoms relaxed, in the same magnetic order, the pressure changes by +1.81 and −1.64 GPa, which is a bulk modulus of 86.1 GPa. Each 1% of volume changes a by 0.39% and c by 0.23%.", "The integral of the spin density's size, which is 0.49 μB per atom, changes by −0.65% when squeezed and by +0.61% when stretched, so d ln m/d ln V is 0.32. The net moment changes by −0.031 and +0.031 μB per formula unit.", "Its elastic constants didn't settle whether the structure is mechanically stable, and these results are for it with its symmetry kept."]}, "run_times": {"this_property": ["r²SCAN relaxation in a fixed cell, 5 runs (10 atoms, 384 k-points, spin-polarised): from 27 s (1 step) to 39 s (4 steps) on 16 vCPUs, summing to 2.7 min."]}}